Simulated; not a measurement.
{"material": "PdH on ZnO(000-1)", "family": "contacts to zinc oxide and gallium oxide", "design": {"semiconductor": "ZnO", "face": "(000-1)", "contact": "PdH"}, "name": "PdH on ZnO(000-1)", "semiconductor": "ZnO", "semiconductor_face": "(000-1)", "contact": "PdH", "contact_structure": "relaxed from COD 1539199", "contact_space_group": "Fm-3m", "spin": "none, so any magnetic order is left out", "terminating_element": null, "segregated_element": null, "method": "Periodic cells of alternating semiconductor and contact, each with two interfaces and its own orientation of the contact, which takes the strain. The learned potential PET-MAD chose each cell's endings and arrangement. Our DFT code then relaxed all but the semiconductor's middle in r²SCAN (PAW, 480 eV). A barrier joins r²SCAN's Fermi level to the bulk's HSE06 band edges through the electrostatic potential in that middle, with spin–orbit coupling in the valence edge. It is the named face's, and the interface energy is the mean of that face's and the opposite one's. The interface energy is against the bulk semiconductor and the strained contact, whose strain energy is the learned potential's, at the chemical potentials given, which are in the middle of any range that is left free, and against the pure element for any added atoms. That with no reservoir has each cell at the potentials that favour it least, of those that the two crystals allow. A relaxation has settled once its forces are under 0.12 eV/Å and the next step promises under 0.03 eV, or once they are under 0.35 eV/Å and two steps have gained under 0.03 eV.", "check_against_measurements": {"summary": "This method failed its comparison with measurements on such contacts. Against published electron barriers of 28 contacts on ZnO and β-Ga₂O₃, it was 0.57 eV off (root mean square), and 0.28 eV too low on average. The difference between two contacts was 0.75 eV off, which is worse than the 0.25 eV of predicting none, as it makes barriers vary with the metal far more than measured ones do. Compounds and interface energies are unchecked. That comparison came before the search was made to favour stoichiometric faces, and a rerun of most of its cases was still worse than predicting none. The calculated gaps of ZnO and β-Ga₂O₃ are only 2.50 and 4.19 eV, against a measured 3.35 (as quoted in Allen's thesis, University of Canterbury, 2008) and 4.88 (as quoted by Mock et al., Physical Review B 96, 245205, 2017), so hole barriers are probably too low. So these values are this method's, and aren't known to be a real contact's.", "properties": {}}, "notes": ["on this polar face the barrier is rough, as the potential's slope in the semiconductor's middle is followed in a straight line to the face", "every interface is clean and at 0 K; the search lets the outer 3 to 4 Å of each crystal mix, which for a reactive metal can take up most or all of the contact, as that may be only 11 Å thick", "the search is short and can miss the lowest arrangement, and the barriers have no image lowering or band bending", "the k-mesh is shifted to leave out the zone's centre, so states at a band's very edge aren't sampled; a negative barrier means that the Fermi level lies in the band, and its size is rough", "VASP supplied the band edges' small steps from the k-mesh to the true extrema, and the spin–orbit shift", "in choosing the cells, any more or less O than a stoichiometric face has was priced at whichever end of the semiconductor's range of chemical potentials favours it least", "the search could add or remove outer atoms, so the element that meets the contact needn't be the one that usually ends this face"], "caution": "Some of these results are doubtful; see the notes after them.", "electron_barrier_eV": 0.31, "hole_barrier_eV": 2.19, "hse06_band_gap_eV": 2.5, "interface_energy_J_per_m2": 0.56, "interface_energy_with_no_reservoir_J_per_m2": 0.61, "values_are": "means over the cells", "cells_without_a_result": 0, "barrier_standard_error_eV": 0.3, "barrier_standard_error_is": "from these cells' scatter", "chemical_potentials_against_the_elements_eV": {"Zn": -1.64, "O": -1.64, "Pd": -0.07, "H": -0.07}, "cells": [{"contact_face": "(111)", "contact_strains_percent": [-1.5, -1.5], "area_angstrom2": 63.6, "formula": "H54O63Pd45Zn63", "electron_barrier_eV": 0.17, "hole_barrier_eV": 2.33, "interface_energy_J_per_m2": 0.5, "rough_electron_barrier_at_the_opposite_face_eV": 0.12, "k_mesh": [4, 4, 1], "largest_force_eV_per_angstrom": 0.062, "relaxation_settled": true, "thickest_mixed_layer_angstrom": 0.0, "contact_atoms": 99, "contact_atoms_over_3.6_angstrom_from_the_semiconductors": 59, "structure_from_the_learned_potential": {"lattice_angstrom": [[6.478, 5.61, 0.0], [-8.097, 2.805, 0.0], [-1.411, -0.038, 37.201]], "species": ["H", "H", "H", "H", "H", "H", "H", "H", "H", "Pd", "Pd", "Pd", "Pd", "Pd", "Pd", "Pd", "Pd", "Pd", "H", "H", "H", "H", "H", "H", "H", "H", "H", "Zn", "Zn", "Zn", "Zn", "Zn", "Zn", "Zn", "O", "O", "O", "O", "O", "O", "O", "Zn", "Zn", "Zn", "Zn", "Zn", "Zn", "Zn", "O", "O", "O", "O", "O", "O", "O", "Zn", "Zn", "Zn", "Zn", "Zn", "Zn", "Zn", "O", "O", "O", "O", "O", "O", "O", "Zn", "Zn", "Zn", "Zn", "Zn", "Zn", "Zn", "O", "O", "O", "O", "O", "O", "O", "Zn", "Zn", "Zn", "Zn", "Zn", "Zn", "Zn", "O", "O", "O", "O", "O", "O", "O", "Zn", "Zn", "Zn", "Zn", "Zn", "Zn", "Zn", "O", "O", "O", "O", "O", "O", "O", "Zn", "Zn", "Zn", "Zn", "Zn", "Zn", "Zn", "O", "O", "O", "O", "O", "O", "O", "Zn", "Zn", "Zn", "Zn", "Zn", "Zn", "Zn", "O", "O", "O", "O", "O", "O", "O", "Zn", "Zn", "Zn", "Zn", "Zn", "Zn", "O", "O", "O", "O", "O", "O", "O", "Zn", "H", "H", "H", "H", "H", "H", "H", "H", "H", "H", "H", "H", "Pd", "Pd", "Pd", "Pd", "Pd", "Pd", "Pd", "Pd", "Pd", "H", "H", "H", "H", "H", "H", "Pd", "Pd", "Pd", "Pd", "Pd", "Pd", "Pd", "Pd", "Pd", "H", "H", "H", "H", "H", "H", "H", "H", "H", "Pd", "Pd", "Pd", "Pd", "Pd", "Pd", "Pd", "Pd", "Pd", "H", "H", "H", "H", "H", "H", "H", "H", "H", "Pd", "Pd", "Pd", "Pd", "Pd", "Pd", "Pd", "Pd", "Pd"], "cartesian_positions_angstrom": [[-5.309, 4.35, -15.034], [2.248, 4.36, -15.01], [0.092, 2.48, -15.024], [-3.156, 6.227, -14.985], [4.422, 6.232, -15.007], [-0.98, 8.112, -15.008], [1.704, 7.169, -15.002], [-2.615, 3.427, -15.006], [-0.437, 5.292, -14.996], [1.699, 2.802, -13.34], [-0.432, 0.906, -13.344], [-5.848, 2.808, -13.339], [1.124, 5.598, -13.326], [-3.685, 4.706, -13.337], [-0.995, 3.732, -13.287], [3.854, 4.671, -13.282], [-3.154, 1.874, -13.235], [-1.536, 6.541, -13.151], [1.149, 1.279, -12.615], [0.687, 4.041, -12.581], [3.291, 3.055, -12.59], [2.746, 5.906, -12.573], [-1.493, 2.153, -12.575], [-4.252, 3.149, -12.575], [-2.08, 4.92, -12.521], [0.128, 6.9, -12.532], [5.428, 5.022, -12.518], [-3.238, 5.64, -10.817], [-0.013, 5.612, -10.826], [-1.605, 8.413, -10.805], [-4.848, 2.805, -10.756], [-1.631, 2.817, -10.749], [3.247, 5.627, -10.743], [1.615, 2.815, -10.712], [-1.618, 6.552, -10.104], [1.609, 6.55, -10.116], [-3.238, 3.766, -10.113], [-0.009, 3.758, -10.108], [-1.606, 0.94, -10.11], [-6.475, 3.737, -10.115], [3.247, 3.753, -10.109], [-1.618, 6.55, -8.123], [-3.236, 3.753, -8.124], [1.614, 6.55, -8.127], [-1.614, 0.938, -8.121], [-0.003, 3.753, -8.117], [3.246, 3.746, -8.116], [-6.478, 3.74, -8.121], [1.62, 2.811, -7.523], [-1.62, 2.811, -7.517], [-4.854, 2.812, -7.518], [3.238, 5.619, -7.518], [-1.617, 8.42, -7.51], [0.001, 5.619, -7.508], [-3.236, 5.618, -7.508], [-4.857, 2.808, -5.529], [-3.239, 5.613, -5.521], [-1.62, 2.807, -5.527], [0.0, 5.613, -5.521], [0.0, 0.003, -5.523], [1.619, 2.807, -5.531], [3.238, 5.614, -5.528], [-6.476, 3.744, -4.914], [3.237, 3.744, -4.914], [-3.238, 3.743, -4.912], [-1.619, 6.549, -4.91], [-1.62, 0.938, -4.912], [0.001, 3.742, -4.913], [1.62, 6.55, -4.912], [-6.478, 3.74, -2.929], [3.239, 3.74, -2.929], [-3.239, 3.74, -2.929], [-1.619, 6.545, -2.929], [-1.619, 0.935, -2.929], [0.0, 3.74, -2.929], [1.619, 6.545, -2.929], [-4.858, 2.805, -2.296], [-3.239, 5.61, -2.296], [-1.619, 2.805, -2.296], [0.0, 5.61, -2.296], [0.0, 0.0, -2.296], [1.619, 2.805, -2.296], [3.239, 5.61, -2.296], [-4.858, 2.805, -0.316], [-3.239, 5.61, -0.316], [-1.619, 2.805, -0.316], [0.0, 5.61, -0.316], [0.0, 0.0, -0.316], [1.619, 2.805, -0.316], [3.239, 5.61, -0.316], [-6.478, 3.74, 0.316], [3.239, 3.74, 0.316], [-3.239, 3.74, 0.316], [-1.619, 6.545, 0.316], [-1.619, 0.935, 0.316], [0.0, 3.74, 0.316], [1.619, 6.545, 0.316], [-6.478, 3.74, 2.296], [3.239, 3.74, 2.296], [-3.239, 3.74, 2.296], [-1.619, 6.545, 2.296], [-1.619, 0.935, 2.296], [0.0, 3.74, 2.296], [1.619, 6.545, 2.296], [-4.858, 2.805, 2.929], [-3.239, 5.61, 2.929], [-1.619, 2.805, 2.929], [0.0, 5.61, 2.929], [0.0, 0.0, 2.929], [1.619, 2.805, 2.929], [3.239, 5.61, 2.929], [-4.863, 2.803, 4.9], [-3.237, 5.61, 4.899], [-1.622, 2.803, 4.896], [-0.01, 5.607, 4.899], [0.004, -0.007, 4.916], [1.621, 2.793, 4.9], [3.233, 5.606, 4.895], [-6.466, 3.742, 5.539], [3.237, 3.739, 5.546], [-3.241, 3.738, 5.54], [-1.622, 6.528, 5.541], [-1.634, 0.938, 5.512], [0.001, 3.736, 5.539], [1.614, 6.54, 5.542], [0.012, 3.736, 7.495], [1.605, 6.543, 7.499], [-3.25, 3.741, 7.498], [3.242, 3.722, 7.503], [-1.579, 0.898, 7.484], [-1.624, 6.59, 7.533], [-6.524, 3.705, 7.532], [-0.015, 0.0, 8.066], [-1.623, 2.794, 8.14], [1.624, 2.806, 8.166], [3.234, 5.61, 8.155], [-4.847, 2.795, 8.166], [0.001, 5.594, 8.172], [-3.244, 5.595, 8.181], [-1.603, 2.726, 10.046], [3.283, 5.591, 10.067], [1.568, 2.633, 10.102], [-4.988, 2.855, 10.103], [-0.122, 5.71, 10.105], [-3.126, 5.701, 10.12], [-6.464, 3.725, 10.866], [-3.225, 3.724, 10.683], [3.207, 3.714, 10.69], [-0.016, 3.742, 10.688], [-1.624, 6.531, 10.894], [1.63, 6.531, 10.72], [-1.675, 0.94, 10.917], [-1.46, 8.325, 11.534], [-3.213, 3.737, 11.661], [3.196, 3.704, 11.67], [-0.03, 3.74, 11.668], [1.618, 6.544, 11.703], [-1.986, 1.116, 11.832], [0.801, 4.399, 13.216], [2.96, 6.227, 13.185], [1.312, 1.672, 13.186], [-1.38, 2.521, 13.241], [-1.944, 5.144, 13.195], [-4.042, 3.395, 13.301], [3.54, 3.386, 13.316], [1.878, 3.125, 13.978], [-0.811, 4.036, 13.985], [-0.27, 1.231, 13.904], [-5.714, 3.133, 13.906], [4.044, 4.985, 13.962], [-1.377, 6.816, 13.83], [-2.979, 2.152, 13.993], [1.362, 5.915, 14.002], [-3.505, 4.951, 14.03], [0.202, 7.182, 14.546], [5.716, 5.233, 14.588], [-1.889, 5.24, 15.551], [1.468, 1.47, 15.463], [3.006, 6.178, 15.553], [0.841, 4.321, 15.639], [2.444, 4.641, 16.507], [-0.267, 5.562, 16.452], [0.301, 2.759, 16.438], [-2.944, 6.501, 16.423], [-2.413, 3.699, 16.432], [-1.884, 0.893, 16.417], [-5.113, 4.637, 16.43], [-4.569, 1.827, 16.431], [-7.265, 2.771, 16.371], [4.114, 4.923, 17.337], [1.273, 6.012, 17.499], [2.038, 3.064, 17.457], [-1.361, 6.875, 17.341], [-0.845, 3.852, 17.411], [-0.26, 1.167, 17.259], [-3.504, 4.945, 17.287], [-2.962, 2.155, 17.279], [-5.64, 3.064, 17.269], [0.838, 4.324, 18.943], [-1.867, 5.259, 18.937], [-1.318, 2.462, 18.872], [3.536, 3.382, 18.914], [-4.015, 3.386, 18.9], [2.998, 6.196, 18.949], [1.386, 1.516, 18.902], [0.306, 7.12, 18.877], [5.7, 5.251, 18.874], [2.463, 4.628, 19.777], [-0.254, 5.562, 19.763], [0.299, 2.742, 19.757], [-2.926, 6.499, 19.793], [-2.401, 3.692, 19.75], [-1.852, 0.881, 19.736], [-5.1, 4.605, 19.753], [-4.555, 1.84, 19.777], [-7.27, 2.778, 19.746], [-0.789, 4.012, 21.372], [-3.473, 4.958, 21.401], [-2.942, 2.144, 21.382], [1.919, 3.085, 21.377], [-5.628, 3.079, 21.359], [1.375, 5.892, 21.407], [-0.24, 1.208, 21.329], [-1.328, 6.823, 21.377], [4.081, 4.937, 21.392]]}, "structure_relaxed_in_r2scan": {"lattice_angstrom": [[6.478, 5.61, 0.0], [-8.097, 2.805, 0.0], [-1.26, -0.026, 37.176]], "species": ["H", "H", "H", "H", "H", "H", "H", "H", "H", "Pd", "Pd", "Pd", "Pd", "Pd", "Pd", "Pd", "Pd", "Pd", "H", "H", "H", "H", "H", "H", "H", "H", "H", "Zn", "Zn", "Zn", "Zn", "Zn", "Zn", "Zn", "O", "O", "O", "O", "O", "O", "O", "Zn", "Zn", "Zn", "Zn", "Zn", "Zn", "Zn", "O", "O", "O", "O", "O", "O", "O", "Zn", "Zn", "Zn", "Zn", "Zn", "Zn", "Zn", "O", "O", "O", "O", "O", "O", "O", "Zn", "Zn", "Zn", "Zn", "Zn", "Zn", "Zn", "O", "O", "O", "O", "O", "O", "O", "Zn", "Zn", "Zn", "Zn", "Zn", "Zn", "Zn", "O", "O", "O", "O", "O", "O", "O", "Zn", "Zn", "Zn", "Zn", "Zn", "Zn", "Zn", "O", "O", "O", "O", "O", "O", "O", "Zn", "Zn", "Zn", "Zn", "Zn", "Zn", "Zn", "O", "O", "O", "O", "O", "O", "O", "Zn", "Zn", "Zn", "Zn", "Zn", "Zn", "Zn", "O", "O", "O", "O", "O", "O", "O", "Zn", "Zn", "Zn", "Zn", "Zn", "Zn", "O", "O", "O", "O", "O", "O", "O", "Zn", "H", "H", "H", "H", "H", "H", "H", "H", "H", "H", "H", "H", "Pd", "Pd", "Pd", "Pd", "Pd", "Pd", "Pd", "Pd", "Pd", "H", "H", "H", "H", "H", "H", "Pd", "Pd", "Pd", "Pd", "Pd", "Pd", "Pd", "Pd", "Pd", "H", "H", "H", "H", "H", "H", "H", "H", "H", "Pd", "Pd", "Pd", "Pd", "Pd", "Pd", "Pd", "Pd", "Pd", "H", "H", "H", "H", "H", "H", "H", "H", "H", "Pd", "Pd", "Pd", "Pd", "Pd", "Pd", "Pd", "Pd", "Pd"], "cartesian_positions_angstrom": [[-5.359, 4.346, -15.007], [2.136, 4.356, -15.001], [-0.016, 2.414, -14.981], [-3.273, 6.188, -14.94], [4.374, 6.222, -14.936], [-1.107, 8.127, -14.942], [1.606, 7.146, -14.992], [-2.741, 3.434, -14.917], [-0.51, 5.267, -14.945], [1.765, 2.807, -13.34], [-0.374, 0.915, -13.397], [-5.772, 2.806, -13.313], [1.202, 5.603, -13.32], [-3.618, 4.7, -13.388], [-0.93, 3.748, -13.284], [3.932, 4.666, -13.271], [-3.082, 1.877, -13.227], [-1.458, 6.548, -13.175], [1.183, 1.273, -12.659], [0.723, 4.035, -12.6], [3.363, 3.054, -12.619], [2.817, 5.898, -12.591], [-1.429, 2.168, -12.589], [-4.201, 3.147, -12.588], [-2.063, 4.953, -12.566], [0.176, 6.884, -12.545], [5.517, 5.047, -12.548], [-3.242, 5.633, -10.83], [-0.008, 5.611, -10.83], [-1.616, 8.417, -10.814], [-4.854, 2.801, -10.77], [-1.636, 2.813, -10.778], [3.246, 5.622, -10.763], [1.616, 2.814, -10.724], [-1.622, 6.549, -10.118], [1.612, 6.544, -10.112], [-3.241, 3.763, -10.12], [-0.013, 3.753, -10.113], [-1.61, 0.941, -10.111], [-6.482, 3.735, -10.118], [3.245, 3.75, -10.108], [-1.62, 6.548, -8.142], [-3.239, 3.751, -8.14], [1.614, 6.546, -8.134], [-1.617, 0.939, -8.133], [-0.008, 3.751, -8.13], [3.245, 3.745, -8.125], [-6.482, 3.737, -8.132], [1.616, 2.808, -7.521], [-1.624, 2.81, -7.511], [-4.857, 2.81, -7.515], [3.238, 5.616, -7.51], [-1.62, 8.416, -7.508], [-0.004, 5.616, -7.505], [-3.237, 5.615, -7.505], [-4.858, 2.808, -5.534], [-3.238, 5.613, -5.527], [-1.621, 2.808, -5.532], [-0.001, 5.613, -5.527], [-0.0, 0.002, -5.529], [1.618, 2.808, -5.536], [3.238, 5.614, -5.53], [-6.477, 3.744, -4.909], [3.236, 3.743, -4.909], [-3.239, 3.742, -4.907], [-1.62, 6.548, -4.905], [-1.62, 0.938, -4.907], [0.0, 3.742, -4.908], [1.619, 6.549, -4.907], [-6.478, 3.74, -2.929], [3.239, 3.74, -2.929], [-3.239, 3.74, -2.929], [-1.619, 6.545, -2.929], [-1.619, 0.935, -2.929], [0.0, 3.74, -2.929], [1.619, 6.545, -2.929], [-4.858, 2.805, -2.296], [-3.239, 5.61, -2.296], [-1.619, 2.805, -2.296], [0.0, 5.61, -2.296], [0.0, 0.0, -2.296], [1.619, 2.805, -2.296], [3.239, 5.61, -2.296], [-4.858, 2.805, -0.316], [-3.239, 5.61, -0.316], [-1.619, 2.805, -0.316], [0.0, 5.61, -0.316], [0.0, 0.0, -0.316], [1.619, 2.805, -0.316], [3.239, 5.61, -0.316], [-6.478, 3.74, 0.316], [3.239, 3.74, 0.316], [-3.239, 3.74, 0.316], [-1.619, 6.545, 0.316], [-1.619, 0.935, 0.316], [0.0, 3.74, 0.316], [1.619, 6.545, 0.316], [-6.478, 3.74, 2.296], [3.239, 3.74, 2.296], [-3.239, 3.74, 2.296], [-1.619, 6.545, 2.296], [-1.619, 0.935, 2.296], [0.0, 3.74, 2.296], [1.619, 6.545, 2.296], [-4.858, 2.805, 2.929], [-3.239, 5.61, 2.929], [-1.619, 2.805, 2.929], [0.0, 5.61, 2.929], [0.0, 0.0, 2.929], [1.619, 2.805, 2.929], [3.239, 5.61, 2.929], [-4.863, 2.806, 4.904], [-3.24, 5.61, 4.902], [-1.624, 2.809, 4.898], [-0.011, 5.607, 4.903], [0.003, -0.005, 4.929], [1.618, 2.794, 4.904], [3.231, 5.607, 4.898], [-6.465, 3.743, 5.536], [3.235, 3.739, 5.54], [-3.242, 3.74, 5.543], [-1.625, 6.525, 5.531], [-1.639, 0.944, 5.501], [-0.001, 3.735, 5.539], [1.612, 6.541, 5.536], [0.002, 3.735, 7.501], [1.598, 6.546, 7.495], [-3.254, 3.741, 7.505], [3.234, 3.719, 7.5], [-1.59, 0.912, 7.479], [-1.635, 6.583, 7.532], [-6.522, 3.71, 7.542], [-0.024, 0.002, 8.016], [-1.63, 2.797, 8.157], [1.616, 2.81, 8.164], [3.23, 5.609, 8.139], [-4.85, 2.792, 8.168], [-0.005, 5.596, 8.158], [-3.255, 5.595, 8.18], [-1.621, 2.73, 10.072], [3.288, 5.589, 10.047], [1.538, 2.64, 10.11], [-5.011, 2.856, 10.115], [-0.131, 5.736, 10.097], [-3.143, 5.713, 10.13], [-6.528, 3.708, 10.794], [-3.252, 3.735, 10.691], [3.183, 3.714, 10.694], [-0.035, 3.768, 10.686], [-1.638, 6.564, 10.844], [1.636, 6.525, 10.698], [-1.697, 0.944, 10.924], [-1.463, 8.31, 11.61], [-3.247, 3.751, 11.668], [3.168, 3.716, 11.673], [-0.056, 3.779, 11.667], [1.627, 6.497, 11.68], [-1.994, 1.112, 11.843], [0.781, 4.334, 13.242], [2.898, 6.195, 13.236], [1.293, 1.59, 13.219], [-1.41, 2.49, 13.282], [-1.986, 5.191, 13.234], [-4.102, 3.388, 13.363], [3.495, 3.358, 13.349], [1.864, 3.088, 13.994], [-0.834, 4.024, 13.988], [-0.278, 1.223, 13.933], [-5.719, 3.078, 13.973], [4.007, 4.948, 14.037], [-1.381, 6.823, 13.931], [-2.997, 2.143, 13.995], [1.332, 5.888, 13.991], [-3.521, 4.939, 14.057], [0.244, 7.1, 13.289], [5.625, 5.266, 14.636], [-1.801, 5.244, 15.546], [1.424, 1.562, 15.554], [3.028, 6.162, 15.579], [0.876, 4.337, 15.668], [2.471, 4.618, 16.485], [-0.232, 5.589, 16.44], [0.288, 2.762, 16.446], [-2.927, 6.496, 16.427], [-2.385, 3.694, 16.425], [-1.862, 0.901, 16.414], [-5.095, 4.637, 16.414], [-4.559, 1.833, 16.416], [-7.243, 2.767, 16.392], [4.124, 4.836, 17.449], [1.233, 6.082, 17.486], [2.04, 3.21, 17.701], [-1.335, 6.901, 17.401], [-0.887, 3.73, 17.521], [-0.289, 1.181, 17.318], [-3.502, 4.924, 17.254], [-2.976, 2.176, 17.277], [-5.647, 3.062, 17.279], [0.876, 4.309, 18.926], [-1.839, 5.25, 18.912], [-1.293, 2.451, 18.874], [3.573, 3.38, 18.871], [-3.981, 3.374, 18.87], [3.02, 6.188, 18.925], [1.409, 1.512, 18.87], [0.329, 7.118, 18.874], [5.728, 5.24, 18.86], [2.406, 4.703, 19.921], [-0.262, 5.568, 19.741], [0.293, 2.744, 19.843], [-2.936, 6.452, 19.883], [-2.43, 3.708, 19.82], [-1.884, 0.811, 19.783], [-5.105, 4.562, 19.721], [-4.55, 1.826, 19.823], [-7.307, 2.845, 19.83], [-0.688, 4.006, 21.35], [-3.369, 4.955, 21.348], [-2.85, 2.149, 21.364], [2.022, 3.087, 21.328], [-5.529, 3.078, 21.321], [1.487, 5.887, 21.391], [-0.13, 1.203, 21.305], [-1.231, 6.818, 21.373], [4.178, 4.939, 21.341]]}}, {"contact_face": "(111)", "contact_strains_percent": [-3.3, -3.3], "area_angstrom2": 27.3, "formula": "H23O27Pd20Zn27", "electron_barrier_eV": -0.47, "hole_barrier_eV": 2.97, "interface_energy_J_per_m2": 0.38, "rough_electron_barrier_at_the_opposite_face_eV": 0.66, "k_mesh": [6, 6, 1], "largest_force_eV_per_angstrom": 0.059, "relaxation_settled": true, "thickest_mixed_layer_angstrom": 0.0, "contact_atoms": 43, "contact_atoms_over_3.6_angstrom_from_the_semiconductors": 28, "structure_from_the_learned_potential": {"lattice_angstrom": [[4.858, 2.805, 0.0], [-4.858, 2.805, 0.0], [0.889, 2.169, 37.368]], "species": ["Pd", "Pd", "Pd", "Pd", "H", "H", "Pd", "Pd", "Pd", "Pd", "H", "H", "H", "Zn", "Zn", "Zn", "O", "O", "O", "Zn", "Zn", "Zn", "O", "O", "O", "Zn", "Zn", "Zn", "O", "O", "O", "Zn", "Zn", "Zn", "O", "O", "O", "Zn", "Zn", "Zn", "O", "O", "O", "Zn", "Zn", "Zn", "O", "O", "O", "Zn", "Zn", "Zn", "O", "O", "O", "Zn", "Zn", "Zn", "O", "O", "O", "Zn", "Zn", "Zn", "O", "O", "O", "H", "H", "H", "H", "H", "H", "Pd", "Pd", "Pd", "Pd", "H", "H", "H", "H", "Pd", "Pd", "Pd", "Pd", "H", "H", "H", "H", "Pd", "Pd", "Pd", "Pd", "H", "H", "H", "H"], "cartesian_positions_angstrom": [[2.456, 1.38, -15.697], [0.042, -0.049, -15.699], [0.046, 2.766, -15.704], [-2.393, 1.357, -15.7], [-0.754, 1.325, -14.826], [1.633, 2.818, -14.053], [-1.606, 2.822, -13.31], [0.832, 1.413, -13.172], [0.821, 4.209, -13.18], [3.249, 2.828, -13.167], [-3.156, 2.76, -12.483], [-0.864, 4.184, -12.485], [-0.785, 1.522, -12.442], [1.622, 2.815, -10.9], [0.002, 0.01, -10.809], [-1.618, 2.814, -10.646], [1.607, 0.965, -10.114], [0.026, 3.752, -10.117], [3.229, 3.727, -10.11], [1.611, 0.953, -8.127], [0.017, 3.748, -8.129], [3.234, 3.731, -8.125], [-1.617, 2.812, -7.533], [0.002, 0.006, -7.511], [1.62, 2.811, -7.496], [-1.619, 2.808, -5.543], [0.0, 0.002, -5.526], [1.619, 2.808, -5.515], [1.622, 0.936, -4.91], [-1.618, 0.942, -4.91], [-0.003, 3.742, -4.91], [1.619, 0.935, -2.929], [-1.619, 0.935, -2.929], [0.0, 3.74, -2.929], [-1.619, 2.805, -2.296], [0.0, 0.0, -2.296], [1.619, 2.805, -2.296], [-1.619, 2.805, -0.316], [0.0, 0.0, -0.316], [1.619, 2.805, -0.316], [1.619, 0.935, 0.316], [-1.619, 0.935, 0.316], [0.0, 3.74, 0.316], [1.619, 0.935, 2.296], [-1.619, 0.935, 2.296], [0.0, 3.74, 2.296], [-1.619, 2.805, 2.929], [0.0, 0.0, 2.929], [1.619, 2.805, 2.929], [-1.622, 2.798, 4.895], [-0.003, -0.003, 4.895], [1.62, 2.801, 4.895], [1.618, 0.931, 5.54], [-1.62, 0.931, 5.551], [-0.001, 3.736, 5.536], [-0.002, 3.732, 7.496], [-3.241, 3.73, 7.502], [3.238, 3.731, 7.515], [1.607, 2.792, 8.162], [-1.619, 2.809, 8.163], [0.008, 5.594, 8.166], [1.699, 2.843, 10.119], [-1.616, 2.694, 10.119], [4.771, 2.835, 10.124], [3.236, 3.726, 10.756], [-3.24, 3.726, 10.713], [-0.001, 3.725, 10.748], [-3.237, 3.728, 11.692], [0.002, 3.72, 11.727], [4.074, 2.264, 13.334], [-0.786, 2.248, 13.323], [1.651, 3.645, 13.326], [1.649, 0.836, 13.357], [-1.587, 3.656, 14.136], [0.827, 5.047, 14.14], [3.259, 3.66, 14.166], [0.829, 2.256, 14.11], [-2.344, 2.153, 15.684], [2.486, 2.205, 15.762], [0.057, 0.805, 15.766], [0.05, 3.621, 15.774], [4.096, 2.22, 16.676], [1.67, 3.621, 16.657], [1.67, 0.815, 16.669], [-0.761, 2.219, 16.656], [-3.956, 2.162, 18.26], [-1.529, 0.764, 18.274], [-1.522, 3.565, 18.256], [0.912, 2.146, 18.228], [2.512, 2.179, 19.172], [0.088, 3.574, 19.13], [0.083, 0.777, 19.171], [-2.344, 2.178, 19.162], [4.139, 2.18, 20.852], [1.796, 3.46, 20.71], [1.737, 0.725, 20.732], [-0.661, 2.053, 20.717]]}, "structure_relaxed_in_r2scan": {"lattice_angstrom": [[4.858, 2.805, 0.0], [-4.858, 2.805, 0.0], [0.88, 2.163, 37.354]], "species": ["Pd", "Pd", "Pd", "Pd", "H", "H", "Pd", "Pd", "Pd", "Pd", "H", "H", "H", "Zn", "Zn", "Zn", "O", "O", "O", "Zn", "Zn", "Zn", "O", "O", "O", "Zn", "Zn", "Zn", "O", "O", "O", "Zn", "Zn", "Zn", "O", "O", "O", "Zn", "Zn", "Zn", "O", "O", "O", "Zn", "Zn", "Zn", "O", "O", "O", "Zn", "Zn", "Zn", "O", "O", "O", "Zn", "Zn", "Zn", "O", "O", "O", "Zn", "Zn", "Zn", "O", "O", "O", "H", "H", "H", "H", "H", "H", "Pd", "Pd", "Pd", "Pd", "H", "H", "H", "H", "Pd", "Pd", "Pd", "Pd", "H", "H", "H", "H", "Pd", "Pd", "Pd", "Pd", "H", "H", "H", "H"], "cartesian_positions_angstrom": [[2.437, 1.394, -15.659], [0.025, -0.037, -15.702], [0.025, 2.786, -15.685], [-2.422, 1.374, -15.696], [-0.782, 1.348, -14.902], [1.667, 2.82, -14.083], [-1.601, 2.805, -13.288], [0.836, 1.408, -13.176], [0.819, 4.206, -13.201], [3.251, 2.82, -13.175], [-3.166, 2.768, -12.531], [-0.822, 4.19, -12.534], [-0.761, 1.487, -12.45], [1.622, 2.809, -10.919], [0.002, 0.006, -10.822], [-1.618, 2.807, -10.66], [1.608, 0.959, -10.109], [0.028, 3.747, -10.114], [3.226, 3.718, -10.104], [1.609, 0.952, -8.14], [0.019, 3.746, -8.143], [3.233, 3.726, -8.137], [-1.618, 2.809, -7.527], [0.002, 0.003, -7.5], [1.619, 2.808, -7.484], [-1.619, 2.807, -5.551], [0.001, 0.002, -5.532], [1.619, 2.807, -5.519], [1.623, 0.933, -4.9], [-1.617, 0.942, -4.9], [-0.004, 3.741, -4.9], [1.619, 0.935, -2.929], [-1.619, 0.935, -2.929], [0.0, 3.74, -2.929], [-1.619, 2.805, -2.296], [0.0, 0.0, -2.296], [1.619, 2.805, -2.296], [-1.619, 2.805, -0.316], [0.0, 0.0, -0.316], [1.619, 2.805, -0.316], [1.619, 0.935, 0.316], [-1.619, 0.935, 0.316], [0.0, 3.74, 0.316], [1.619, 0.935, 2.296], [-1.619, 0.935, 2.296], [0.0, 3.74, 2.296], [-1.619, 2.805, 2.929], [0.0, 0.0, 2.929], [1.619, 2.805, 2.929], [-1.621, 2.795, 4.899], [-0.005, -0.001, 4.899], [1.624, 2.802, 4.9], [1.619, 0.93, 5.538], [-1.62, 0.93, 5.562], [-0.001, 3.735, 5.535], [-0.001, 3.732, 7.497], [-3.24, 3.732, 7.502], [3.238, 3.732, 7.537], [1.602, 2.789, 8.166], [-1.619, 2.815, 8.167], [0.014, 5.591, 8.168], [1.69, 2.84, 10.132], [-1.616, 2.709, 10.134], [4.782, 2.832, 10.135], [3.238, 3.729, 10.703], [-3.24, 3.73, 10.734], [-0.0, 3.728, 10.766], [-3.239, 3.735, 11.715], [0.002, 3.725, 11.745], [4.102, 2.246, 13.382], [-0.757, 2.242, 13.372], [1.681, 3.642, 13.372], [1.674, 0.841, 13.407], [-1.566, 3.646, 14.175], [0.852, 5.04, 14.187], [3.286, 3.649, 14.23], [0.852, 2.252, 14.151], [-2.375, 2.175, 15.596], [2.466, 2.209, 15.737], [0.03, 0.814, 15.676], [0.033, 3.609, 15.723], [4.07, 2.224, 16.715], [1.644, 3.63, 16.691], [1.636, 0.822, 16.693], [-0.787, 2.226, 16.689], [-3.941, 2.144, 18.175], [-1.489, 0.763, 18.217], [-1.466, 3.564, 18.162], [0.922, 2.165, 18.177], [2.491, 2.185, 19.188], [0.066, 3.58, 19.149], [0.063, 0.781, 19.201], [-2.364, 2.182, 19.179], [4.128, 2.197, 20.83], [1.809, 3.448, 20.63], [1.711, 0.724, 20.593], [-0.685, 2.022, 20.634]]}}, {"contact_face": "(100)", "contact_strains_percent": [-2.3, -3.3], "area_angstrom2": 63.6, "formula": "H53O63Pd56Zn63", "electron_barrier_eV": 0.68, "hole_barrier_eV": 1.82, "interface_energy_J_per_m2": 0.7, "rough_electron_barrier_at_the_opposite_face_eV": 0.48, "k_mesh": [6, 2, 1], "largest_force_eV_per_angstrom": 0.074, "relaxation_settled": true, "thickest_mixed_layer_angstrom": 0.0, "contact_atoms": 109, "contact_atoms_over_3.6_angstrom_from_the_semiconductors": 77, "structure_from_the_learned_potential": {"lattice_angstrom": [[4.858, 2.805, 0.0], [-8.097, 8.415, 0.0], [-1.918, -1.125, 39.185]], "species": ["H", "H", "H", "H", "H", "H", "H", "Pd", "Pd", "Pd", "Pd", "Pd", "Pd", "Pd", "Pd", "Pd", "Pd", "Pd", "Pd", "H", "Pd", "Pd", "H", "H", "Pd", "Pd", "H", "H", "H", "H", "H", "Zn", "Zn", "Zn", "Zn", "Zn", "Zn", "Zn", "O", "O", "O", "O", "O", "O", "O", "Zn", "Zn", "Zn", "Zn", "Zn", "Zn", "Zn", "O", "O", "O", "O", "O", "O", "O", "Zn", "Zn", "Zn", "Zn", "Zn", "Zn", "Zn", "O", "O", "O", "O", "O", "O", "O", "Zn", "Zn", "Zn", "Zn", "Zn", "Zn", "Zn", "O", "O", "O", "O", "O", "O", "O", "Zn", "Zn", "Zn", "Zn", "Zn", "Zn", "Zn", "O", "O", "O", "O", "O", "O", "O", "Zn", "Zn", "Zn", "Zn", "Zn", "Zn", "Zn", "O", "O", "O", "O", "O", "O", "O", "Zn", "Zn", "Zn", "Zn", "Zn", "Zn", "Zn", "O", "O", "O", "O", "O", "O", "O", "Zn", "Zn", "Zn", "Zn", "Zn", "Zn", "Zn", "O", "O", "O", "O", "O", "O", "O", "Zn", "Zn", "Zn", "Zn", "Zn", "Zn", "Zn", "O", "O", "O", "O", "O", "O", "O", "H", "H", "Pd", "Pd", "Pd", "Pd", "H", "Pd", "H", "H", "H", "H", "Pd", "Pd", "Pd", "H", "H", "H", "H", "H", "H", "Pd", "Pd", "Pd", "Pd", "Pd", "Pd", "Pd", "Pd", "H", "Pd", "H", "Pd", "H", "Pd", "H", "Pd", "H", "Pd", "H", "Pd", "H", "Pd", "H", "Pd", "H", "Pd", "H", "Pd", "H", "Pd", "H", "Pd", "H", "Pd", "H", "Pd", "H", "Pd", "H", "Pd", "H", "Pd", "H", "Pd", "H", "Pd", "H", "Pd", "H", "Pd", "H", "Pd", "H", "Pd", "H", "Pd", "H"], "cartesian_positions_angstrom": [[1.976, 4.736, -15.447], [3.381, 2.356, -15.436], [-3.207, 8.391, -15.477], [-5.758, 7.043, -15.463], [-4.368, 4.451, -15.452], [-1.811, 5.949, -15.423], [-0.378, 3.387, -15.441], [-1.026, 1.438, -15.279], [-2.773, 10.241, -15.264], [1.405, 2.873, -15.264], [-0.118, 5.256, -15.223], [-1.441, 7.741, -15.204], [-5.192, 8.848, -15.249], [-3.864, 6.324, -15.26], [-2.548, 3.823, -15.268], [1.028, 1.021, -13.06], [-0.611, 3.264, -13.101], [3.478, 2.392, -13.049], [-5.832, 6.939, -13.046], [-5.16, 8.741, -12.965], [-1.925, 5.727, -13.046], [-3.331, 8.198, -13.028], [-2.755, 10.436, -12.972], [-2.341, 3.871, -12.955], [1.787, 4.754, -12.997], [-4.42, 4.48, -13.001], [-0.789, 1.438, -12.959], [1.546, 2.857, -12.948], [-3.708, 6.295, -12.928], [-1.42, 7.921, -12.965], [0.001, 5.413, -12.97], [1.631, 2.832, -10.84], [-4.855, 8.428, -10.801], [0.009, 5.617, -10.83], [-1.615, 8.411, -10.79], [-3.253, 5.619, -10.753], [-8.088, 8.424, -10.747], [-1.644, 2.809, -10.74], [1.634, 0.964, -10.128], [0.006, 3.751, -10.137], [-4.865, 6.564, -10.107], [-3.233, 9.357, -10.116], [-1.611, 6.55, -10.119], [3.241, 3.743, -10.104], [-3.252, 3.75, -10.092], [0.004, 3.748, -8.142], [1.625, 0.95, -8.134], [-4.861, 6.555, -8.12], [-3.236, 9.352, -8.125], [3.238, 3.744, -8.117], [-1.615, 6.548, -8.129], [-3.244, 3.746, -8.109], [-8.089, 8.422, -7.521], [-1.615, 2.814, -7.518], [-1.618, 8.418, -7.512], [-3.239, 5.622, -7.512], [-4.858, 8.427, -7.513], [1.617, 2.814, -7.514], [-0.003, 5.61, -7.51], [-4.859, 8.42, -5.527], [-3.239, 5.614, -5.526], [-1.62, 8.417, -5.527], [-1.618, 2.808, -5.53], [-0.001, 5.61, -5.525], [0.002, 0.004, -5.532], [1.618, 2.808, -5.528], [1.619, 0.939, -4.911], [-4.858, 6.55, -4.912], [-3.239, 9.354, -4.912], [-3.238, 3.744, -4.913], [-1.619, 6.549, -4.91], [3.239, 3.743, -4.913], [0.0, 3.743, -4.909], [1.619, 0.935, -2.929], [-4.858, 6.545, -2.929], [-3.239, 9.35, -2.929], [-3.239, 3.74, -2.929], [-1.619, 6.545, -2.929], [3.239, 3.74, -2.929], [0.0, 3.74, -2.929], [-4.858, 8.415, -2.296], [-3.239, 5.61, -2.296], [-1.619, 8.415, -2.296], [-1.619, 2.805, -2.296], [0.0, 5.61, -2.296], [0.0, 0.0, -2.296], [1.619, 2.805, -2.296], [-4.858, 8.415, -0.316], [-3.239, 5.61, -0.316], [-1.619, 8.415, -0.316], [-1.619, 2.805, -0.316], [0.0, 5.61, -0.316], [0.0, 0.0, -0.316], [1.619, 2.805, -0.316], [1.619, 0.935, 0.316], [-4.858, 6.545, 0.316], [-3.239, 9.35, 0.316], [-3.239, 3.74, 0.316], [-1.619, 6.545, 0.316], [3.239, 3.74, 0.316], [0.0, 3.74, 0.316], [1.619, 0.935, 2.296], [-4.858, 6.545, 2.296], [-3.239, 9.35, 2.296], [-3.239, 3.74, 2.296], [-1.619, 6.545, 2.296], [3.239, 3.74, 2.296], [0.0, 3.74, 2.296], [-4.858, 8.415, 2.929], [-3.239, 5.61, 2.929], [-1.619, 8.415, 2.929], [-1.619, 2.805, 2.929], [0.0, 5.61, 2.929], [0.0, 0.0, 2.929], [1.619, 2.805, 2.929], [-4.853, 8.409, 4.913], [-3.249, 5.618, 4.907], [-1.622, 8.42, 4.911], [-1.63, 2.792, 4.906], [-0.008, 5.618, 4.899], [0.006, -0.016, 4.909], [1.629, 2.786, 4.897], [1.621, 0.925, 5.546], [-4.865, 6.546, 5.56], [-3.24, 9.342, 5.565], [-3.244, 3.745, 5.521], [-1.627, 6.548, 5.534], [3.243, 3.725, 5.53], [0.005, 3.735, 5.482], [0.032, 3.738, 7.437], [3.257, 3.696, 7.505], [-3.255, 3.765, 7.496], [-1.635, 6.557, 7.511], [-6.473, 9.326, 7.525], [-4.884, 6.553, 7.55], [-3.238, 9.319, 7.556], [-1.608, 2.802, 8.029], [-0.006, 5.593, 8.091], [1.615, 2.798, 8.135], [-3.247, 5.621, 8.156], [-3.229, 11.2, 8.176], [-4.867, 8.416, 8.197], [-1.617, 8.398, 8.199], [-1.504, 2.862, 9.951], [-0.093, 5.532, 10.049], [1.543, 2.75, 10.105], [-3.275, 5.748, 10.136], [-3.119, 11.103, 10.158], [-4.871, 8.443, 10.21], [-1.598, 8.368, 10.216], [-3.239, 3.72, 10.451], [3.255, 3.752, 10.522], [-3.23, 9.292, 10.792], [-0.001, 3.728, 10.765], [-1.598, 6.485, 10.767], [-4.889, 6.572, 10.787], [1.602, 0.954, 10.796], [-3.208, 3.656, 11.433], [3.238, 3.864, 11.503], [-4.995, 7.053, 12.971], [1.462, 1.068, 13.008], [-0.147, 3.68, 13.012], [-1.451, 6.284, 13.004], [-1.997, 3.91, 13.034], [-2.75, 8.783, 12.997], [0.666, 5.673, 13.078], [2.081, 3.164, 13.136], [-7.283, 7.775, 13.149], [-3.207, 6.901, 13.116], [3.793, 2.596, 13.236], [-3.727, 4.612, 13.266], [2.343, 4.968, 13.301], [-1.028, 8.152, 13.291], [-5.024, 7.319, 14.636], [1.384, 1.145, 14.681], [-0.182, 3.565, 14.693], [-1.412, 6.176, 14.705], [3.786, 2.69, 15.059], [-0.896, 8.102, 15.214], [-3.27, 6.672, 15.251], [-7.164, 7.71, 15.24], [-4.722, 9.061, 15.235], [1.849, 3.046, 15.268], [-0.55, 1.704, 15.272], [0.41, 5.552, 15.303], [-1.946, 4.139, 15.334], [-3.866, 4.569, 15.557], [-3.884, 4.701, 17.367], [-1.91, 4.03, 17.147], [-5.198, 7.194, 17.414], [-3.258, 6.671, 17.104], [1.4, 1.181, 17.445], [-4.654, 9.022, 17.063], [-0.078, 3.617, 17.46], [2.018, 2.989, 17.085], [-1.469, 6.125, 17.445], [0.546, 5.36, 17.098], [-2.775, 8.611, 17.414], [-0.918, 8.019, 17.104], [3.826, 2.584, 17.369], [-7.082, 7.628, 17.055], [2.356, 5.007, 17.439], [-0.411, 1.575, 17.102], [-3.305, 6.695, 19.615], [-1.317, 6.196, 19.298], [-4.72, 9.132, 19.589], [-2.9, 8.617, 19.388], [1.88, 3.111, 19.599], [3.916, 2.524, 19.812], [0.408, 5.541, 19.594], [2.48, 4.889, 19.345], [-0.858, 8.071, 19.585], [-3.936, 4.515, 19.814], [-7.136, 7.704, 19.595], [-5.32, 7.114, 19.343], [-0.543, 1.7, 19.592], [1.43, 1.164, 19.374], [-2.033, 4.143, 19.608], [0.09, 3.518, 19.358], [-2.777, 8.622, 21.793], [-0.981, 7.898, 22.056], [3.875, 2.624, 21.736], [-7.238, 7.654, 22.078], [2.358, 5.008, 21.785], [-0.568, 1.629, 22.056], [-3.892, 4.685, 21.76], [-1.877, 4.086, 21.408], [-5.194, 7.196, 21.787], [-3.398, 6.554, 21.425], [1.443, 1.214, 21.79], [-4.786, 9.017, 22.049], [-0.087, 3.623, 21.765], [2.027, 3.067, 22.068], [-1.476, 6.097, 21.787], [0.416, 5.419, 22.063]]}, "structure_relaxed_in_r2scan": {"lattice_angstrom": [[4.858, 2.805, 0.0], [-8.097, 8.415, 0.0], [-1.944, -1.162, 39.126]], "species": ["H", "H", "H", "H", "H", "H", "H", "Pd", "Pd", "Pd", "Pd", "Pd", "Pd", "Pd", "Pd", "Pd", "Pd", "Pd", "Pd", "H", "Pd", "Pd", "H", "H", "Pd", "Pd", "H", "H", "H", "H", "H", "Zn", "Zn", "Zn", "Zn", "Zn", "Zn", "Zn", "O", "O", "O", "O", "O", "O", "O", "Zn", "Zn", "Zn", "Zn", "Zn", "Zn", "Zn", "O", "O", "O", "O", "O", "O", "O", "Zn", "Zn", "Zn", "Zn", "Zn", "Zn", "Zn", "O", "O", "O", "O", "O", "O", "O", "Zn", "Zn", "Zn", "Zn", "Zn", "Zn", "Zn", "O", "O", "O", "O", "O", "O", "O", "Zn", "Zn", "Zn", "Zn", "Zn", "Zn", "Zn", "O", "O", "O", "O", "O", "O", "O", "Zn", "Zn", "Zn", "Zn", "Zn", "Zn", "Zn", "O", "O", "O", "O", "O", "O", "O", "Zn", "Zn", "Zn", "Zn", "Zn", "Zn", "Zn", "O", "O", "O", "O", "O", "O", "O", "Zn", "Zn", "Zn", "Zn", "Zn", "Zn", "Zn", "O", "O", "O", "O", "O", "O", "O", "Zn", "Zn", "Zn", "Zn", "Zn", "Zn", "Zn", "O", "O", "O", "O", "O", "O", "O", "H", "H", "Pd", "Pd", "Pd", "Pd", "H", "Pd", "H", "H", "H", "H", "Pd", "Pd", "Pd", "H", "H", "H", "H", "H", "H", "Pd", "Pd", "Pd", "Pd", "Pd", "Pd", "Pd", "Pd", "H", "Pd", "H", "Pd", "H", "Pd", "H", "Pd", "H", "Pd", "H", "Pd", "H", "Pd", "H", "Pd", "H", "Pd", "H", "Pd", "H", "Pd", "H", "Pd", "H", "Pd", "H", "Pd", "H", "Pd", "H", "Pd", "H", "Pd", "H", "Pd", "H", "Pd", "H", "Pd", "H", "Pd", "H", "Pd", "H", "Pd", "H", "Pd", "H"], "cartesian_positions_angstrom": [[1.915, 4.759, -15.46], [3.344, 2.362, -15.436], [-3.185, 8.306, -15.482], [-5.787, 7.026, -15.459], [-4.394, 4.415, -15.47], [-1.801, 5.965, -15.451], [-0.403, 3.417, -15.44], [-1.026, 1.417, -15.236], [-2.776, 10.239, -15.234], [1.392, 2.857, -15.231], [-0.086, 5.272, -15.202], [-1.406, 7.759, -15.188], [-5.212, 8.849, -15.224], [-3.827, 6.35, -15.227], [-2.52, 3.829, -15.221], [0.975, 0.997, -13.084], [-0.613, 3.281, -13.106], [3.437, 2.337, -13.042], [-5.802, 6.949, -13.054], [-5.156, 8.785, -13.001], [-1.919, 5.743, -13.058], [-3.306, 8.212, -13.034], [-2.771, 10.42, -13.048], [-2.38, 3.834, -13.044], [1.79, 4.738, -12.985], [-4.411, 4.478, -13.001], [-0.826, 1.436, -13.066], [1.521, 2.846, -12.956], [-3.736, 6.252, -12.994], [-1.412, 7.925, -12.948], [-0.015, 5.408, -12.929], [1.64, 2.833, -10.852], [-4.84, 8.425, -10.818], [0.016, 5.626, -10.834], [-1.606, 8.426, -10.805], [-3.236, 5.617, -10.768], [-8.09, 8.429, -10.77], [-1.633, 2.811, -10.757], [1.642, 0.96, -10.135], [0.015, 3.754, -10.133], [-4.847, 6.561, -10.104], [-3.225, 9.366, -10.112], [-1.603, 6.562, -10.115], [3.247, 3.749, -10.1], [-3.236, 3.75, -10.088], [0.006, 3.749, -8.154], [1.626, 0.95, -8.153], [-4.858, 6.556, -8.13], [-3.234, 9.354, -8.136], [3.24, 3.745, -8.127], [-1.612, 6.55, -8.139], [-3.241, 3.747, -8.118], [-8.086, 8.424, -7.514], [-1.611, 2.814, -7.51], [-1.616, 8.42, -7.505], [-3.236, 5.622, -7.504], [-4.857, 8.428, -7.509], [1.619, 2.812, -7.508], [-0.0, 5.611, -7.502], [-4.858, 8.421, -5.533], [-3.237, 5.615, -5.53], [-1.618, 8.418, -5.531], [-1.616, 2.809, -5.534], [0.0, 5.611, -5.529], [0.003, 0.004, -5.537], [1.619, 2.808, -5.533], [1.62, 0.939, -4.904], [-4.857, 6.551, -4.905], [-3.238, 9.355, -4.905], [-3.237, 3.744, -4.906], [-1.618, 6.549, -4.903], [3.241, 3.743, -4.907], [0.002, 3.742, -4.902], [1.619, 0.935, -2.929], [-4.858, 6.545, -2.929], [-3.239, 9.35, -2.929], [-3.239, 3.74, -2.929], [-1.619, 6.545, -2.929], [3.239, 3.74, -2.929], [0.0, 3.74, -2.929], [-4.858, 8.415, -2.296], [-3.239, 5.61, -2.296], [-1.619, 8.415, -2.296], [-1.619, 2.805, -2.296], [0.0, 5.61, -2.296], [0.0, 0.0, -2.296], [1.619, 2.805, -2.296], [-4.858, 8.415, -0.316], [-3.239, 5.61, -0.316], [-1.619, 8.415, -0.316], [-1.619, 2.805, -0.316], [0.0, 5.61, -0.316], [0.0, 0.0, -0.316], [1.619, 2.805, -0.316], [1.619, 0.935, 0.316], [-4.858, 6.545, 0.316], [-3.239, 9.35, 0.316], [-3.239, 3.74, 0.316], [-1.619, 6.545, 0.316], [3.239, 3.74, 0.316], [0.0, 3.74, 0.316], [1.619, 0.935, 2.296], [-4.858, 6.545, 2.296], [-3.239, 9.35, 2.296], [-3.239, 3.74, 2.296], [-1.619, 6.545, 2.296], [3.239, 3.74, 2.296], [0.0, 3.74, 2.296], [-4.858, 8.415, 2.929], [-3.239, 5.61, 2.929], [-1.619, 8.415, 2.929], [-1.619, 2.805, 2.929], [0.0, 5.61, 2.929], [0.0, 0.0, 2.929], [1.619, 2.805, 2.929], [-4.852, 8.41, 4.916], [-3.249, 5.62, 4.91], [-1.621, 8.421, 4.914], [-1.629, 2.794, 4.907], [-0.009, 5.618, 4.902], [0.007, -0.016, 4.91], [1.628, 2.787, 4.9], [1.62, 0.925, 5.541], [-4.865, 6.546, 5.559], [-3.24, 9.342, 5.562], [-3.244, 3.745, 5.516], [-1.627, 6.548, 5.532], [3.243, 3.726, 5.523], [0.005, 3.736, 5.481], [0.027, 3.738, 7.44], [3.255, 3.699, 7.5], [-3.255, 3.766, 7.493], [-1.636, 6.559, 7.514], [-6.473, 9.327, 7.524], [-4.882, 6.555, 7.555], [-3.238, 9.321, 7.558], [-1.611, 2.8, 8.029], [-0.005, 5.594, 8.085], [1.616, 2.799, 8.125], [-3.246, 5.618, 8.152], [-3.232, 11.205, 8.17], [-4.868, 8.419, 8.191], [-1.618, 8.4, 8.192], [-1.511, 2.857, 9.96], [-0.091, 5.538, 10.051], [1.544, 2.754, 10.102], [-3.272, 5.749, 10.145], [-3.12, 11.11, 10.16], [-4.869, 8.45, 10.218], [-1.601, 8.377, 10.224], [-3.236, 3.72, 10.465], [3.252, 3.749, 10.534], [-3.23, 9.302, 10.792], [-0.001, 3.73, 10.748], [-1.595, 6.493, 10.76], [-4.887, 6.578, 10.773], [1.6, 0.96, 10.796], [-3.211, 3.662, 11.448], [3.231, 3.866, 11.517], [-4.978, 7.066, 12.978], [1.408, 1.082, 13.025], [-0.16, 3.662, 13.017], [-1.444, 6.289, 13.021], [-2.019, 3.904, 13.065], [-2.726, 8.789, 13.048], [0.671, 5.718, 13.141], [2.029, 3.127, 13.165], [-7.278, 7.781, 13.134], [-3.199, 6.88, 13.099], [3.765, 2.574, 13.238], [-3.724, 4.629, 13.287], [2.334, 4.952, 13.336], [-0.991, 8.11, 13.258], [-5.016, 7.324, 14.632], [1.32, 1.166, 14.692], [-0.201, 3.567, 14.682], [-1.425, 6.213, 14.699], [3.783, 2.667, 15.015], [-0.877, 8.112, 15.231], [-3.25, 6.672, 15.272], [-7.152, 7.71, 15.253], [-4.714, 9.055, 15.255], [1.84, 3.043, 15.277], [-0.558, 1.684, 15.289], [0.41, 5.541, 15.308], [-1.947, 4.113, 15.345], [-3.861, 4.498, 15.555], [-3.872, 4.689, 17.388], [-1.899, 4.121, 17.153], [-5.19, 7.18, 17.423], [-3.278, 6.656, 17.104], [1.397, 1.17, 17.455], [-4.66, 9.051, 17.056], [-0.084, 3.593, 17.473], [2.007, 3.055, 17.086], [-1.455, 6.104, 17.454], [0.509, 5.333, 17.087], [-2.764, 8.602, 17.413], [-0.934, 8.058, 17.1], [3.825, 2.566, 17.397], [-7.106, 7.64, 17.053], [2.35, 4.98, 17.438], [-0.42, 1.582, 17.104], [-3.302, 6.661, 19.603], [-1.34, 6.237, 19.314], [-4.721, 9.101, 19.584], [-2.864, 8.645, 19.408], [1.87, 3.088, 19.604], [3.886, 2.54, 19.772], [0.418, 5.525, 19.594], [2.459, 4.9, 19.33], [-0.863, 8.048, 19.58], [-3.942, 4.508, 19.76], [-7.138, 7.685, 19.592], [-5.286, 7.193, 19.354], [-0.556, 1.675, 19.592], [1.411, 1.168, 19.426], [-2.022, 4.12, 19.596], [0.065, 3.545, 19.407], [-2.781, 8.594, 21.76], [-0.963, 7.948, 22.055], [3.847, 2.586, 21.715], [-7.244, 7.652, 22.074], [2.347, 4.986, 21.761], [-0.542, 1.597, 22.049], [-3.874, 4.668, 21.743], [-1.897, 4.073, 21.391], [-5.2, 7.166, 21.758], [-3.408, 6.586, 21.403], [1.416, 1.181, 21.75], [-4.779, 9.081, 22.043], [-0.092, 3.598, 21.749], [2.014, 3.074, 22.064], [-1.455, 6.088, 21.761], [0.418, 5.443, 22.056]]}}, {"contact_face": "(311)", "contact_strains_percent": [1.0, -3.3], "area_angstrom2": 54.5, "formula": "H41O54Pd36Zn54", "electron_barrier_eV": 0.87, "hole_barrier_eV": 1.63, "interface_energy_J_per_m2": 0.65, "rough_electron_barrier_at_the_opposite_face_eV": 0.0, "k_mesh": [6, 4, 1], "largest_force_eV_per_angstrom": 0.07, "relaxation_settled": true, "thickest_mixed_layer_angstrom": 0.0, "contact_atoms": 77, "contact_atoms_over_3.6_angstrom_from_the_semiconductors": 47, "structure_from_the_learned_potential": {"lattice_angstrom": [[4.858, 2.805, 0.0], [-4.858, 8.415, 0.0], [2.401, -2.422, 36.309]], "species": ["Pd", "Pd", "Pd", "Pd", "H", "H", "H", "H", "Pd", "Pd", "Pd", "Pd", "Pd", "Pd", "H", "H", "Pd", "Pd", "H", "H", "H", "H", "H", "H", "Zn", "Zn", "Zn", "Zn", "Zn", "Zn", "O", "O", "O", "O", "O", "O", "Zn", "Zn", "Zn", "Zn", "Zn", "Zn", "O", "O", "O", "O", "O", "O", "Zn", "Zn", "Zn", "Zn", "Zn", "Zn", "O", "O", "O", "O", "O", "O", "Zn", "Zn", "Zn", "Zn", "Zn", "Zn", "O", "O", "O", "O", "O", "O", "Zn", "Zn", "Zn", "Zn", "Zn", "Zn", "O", "O", "O", "O", "O", "O", "Zn", "Zn", "Zn", "Zn", "Zn", "Zn", "O", "O", "O", "O", "O", "O", "Zn", "Zn", "Zn", "Zn", "Zn", "Zn", "O", "O", "O", "O", "O", "O", "Zn", "Zn", "Zn", "Zn", "Zn", "Zn", "O", "O", "O", "O", "O", "O", "Zn", "Zn", "Zn", "Zn", "Zn", "Zn", "O", "O", "O", "O", "O", "O", "H", "H", "H", "H", "H", "Pd", "Pd", "H", "H", "Pd", "H", "Pd", "H", "H", "Pd", "Pd", "Pd", "Pd", "H", "H", "H", "Pd", "Pd", "Pd", "Pd", "H", "H", "H", "H", "Pd", "Pd", "Pd", "Pd", "H", "H", "H", "H", "Pd", "Pd", "Pd", "Pd", "H", "H", "H", "H", "Pd", "Pd", "Pd", "Pd", "H", "H", "H", "H"], "cartesian_positions_angstrom": [[1.226, 4.352, -15.57], [0.324, 9.433, -15.587], [-2.124, 8.046, -15.592], [-1.209, 2.965, -15.564], [-1.614, 9.86, -15.199], [1.866, 6.234, -15.221], [-0.576, 4.802, -15.246], [-4.069, 8.404, -15.191], [4.207, 3.36, -14.073], [1.789, 1.945, -14.066], [-0.332, 6.346, -14.139], [-2.758, 4.925, -14.066], [-0.633, 8.985, -12.979], [2.065, 4.944, -12.903], [-1.29, 7.312, -12.963], [-0.982, 1.887, -12.916], [-3.082, 7.591, -12.879], [-0.351, 3.568, -12.903], [1.487, 3.185, -12.782], [-2.412, 9.29, -12.828], [1.22, 8.638, -12.772], [-2.114, 3.866, -12.811], [-0.059, 10.771, -12.717], [0.269, 5.361, -12.726], [-3.258, 5.675, -10.803], [1.605, 2.871, -10.803], [-4.826, 8.38, -10.785], [0.047, 5.584, -10.788], [-1.65, 8.406, -10.696], [-1.608, 2.823, -10.681], [1.608, 6.614, -10.146], [3.274, 3.712, -10.151], [-1.582, 6.502, -10.149], [1.59, 1.004, -10.146], [-0.017, 9.347, -10.05], [0.011, 3.756, -10.029], [1.614, 6.568, -8.139], [-1.611, 6.538, -8.14], [3.246, 3.734, -8.14], [1.611, 0.956, -8.138], [0.0, 9.355, -8.074], [0.007, 3.75, -8.052], [3.225, 5.608, -7.531], [-1.637, 8.412, -7.532], [0.009, 5.633, -7.506], [0.006, 0.016, -7.512], [1.637, 2.811, -7.504], [-3.226, 5.619, -7.509], [-3.235, 5.613, -5.518], [-1.625, 8.415, -5.535], [-1.625, 2.805, -5.532], [0.002, 5.62, -5.515], [0.001, 0.006, -5.521], [1.626, 2.806, -5.514], [-0.004, 9.352, -4.921], [1.622, 0.937, -4.912], [1.624, 6.549, -4.912], [-1.618, 6.552, -4.912], [3.242, 3.747, -4.912], [-0.003, 3.743, -4.921], [0.0, 9.35, -2.929], [1.619, 0.935, -2.929], [1.619, 6.545, -2.929], [-1.619, 6.545, -2.929], [3.239, 3.74, -2.929], [0.0, 3.74, -2.929], [-3.239, 5.61, -2.296], [-1.619, 8.415, -2.296], [-1.619, 2.805, -2.296], [0.0, 5.61, -2.296], [0.0, 0.0, -2.296], [1.619, 2.805, -2.296], [-3.239, 5.61, -0.316], [-1.619, 8.415, -0.316], [-1.619, 2.805, -0.316], [0.0, 5.61, -0.316], [0.0, 0.0, -0.316], [1.619, 2.805, -0.316], [0.0, 9.35, 0.316], [1.619, 0.935, 0.316], [1.619, 6.545, 0.316], [-1.619, 6.545, 0.316], [3.239, 3.74, 0.316], [0.0, 3.74, 0.316], [0.0, 9.35, 2.296], [1.619, 0.935, 2.296], [1.619, 6.545, 2.296], [-1.619, 6.545, 2.296], [3.239, 3.74, 2.296], [0.0, 3.74, 2.296], [-3.239, 5.61, 2.929], [-1.619, 8.415, 2.929], [-1.619, 2.805, 2.929], [0.0, 5.61, 2.929], [0.0, 0.0, 2.929], [1.619, 2.805, 2.929], [-3.238, 5.606, 4.902], [-1.618, 8.407, 4.91], [-1.621, 2.799, 4.908], [-0.004, 5.606, 4.908], [-0.002, -0.005, 4.909], [1.617, 2.802, 4.903], [0.004, 9.343, 5.536], [1.62, 0.933, 5.528], [1.617, 6.544, 5.532], [-1.624, 6.539, 5.543], [3.236, 3.734, 5.533], [-0.001, 3.736, 5.533], [3.226, 3.726, 7.512], [-1.635, 6.525, 7.524], [1.614, 6.546, 7.506], [-3.232, 9.354, 7.504], [0.002, 3.731, 7.511], [0.018, 9.332, 7.512], [-1.615, 8.403, 8.118], [4.859, 2.801, 8.109], [3.232, 5.6, 8.123], [-0.002, 5.608, 8.135], [1.614, 2.8, 8.161], [-3.238, 5.591, 8.194], [-1.591, 8.497, 10.086], [-4.763, 8.377, 10.075], [-1.623, 2.887, 10.09], [0.084, 5.561, 10.105], [1.513, 2.76, 10.155], [1.542, 8.33, 10.194], [0.005, 9.368, 10.722], [3.241, 3.726, 10.627], [-1.613, 6.542, 10.651], [-3.212, 9.332, 10.702], [-0.033, 3.748, 10.726], [1.625, 6.494, 10.802], [3.272, 3.726, 11.597], [-1.589, 6.565, 11.622], [-3.308, 7.139, 12.971], [1.341, 4.047, 12.949], [-1.142, 8.41, 13.063], [-2.913, 8.874, 12.913], [-0.312, 9.99, 12.914], [0.138, 0.519, 13.047], [-1.165, 2.628, 13.004], [1.905, 5.848, 13.002], [2.817, 2.06, 13.093], [-0.432, 4.303, 13.035], [-2.178, 4.729, 13.12], [0.02, 6.024, 13.164], [-2.542, 6.095, 14.182], [-0.132, 7.472, 14.221], [1.862, 3.005, 14.264], [-0.568, 1.576, 14.273], [2.022, 5.208, 14.633], [0.696, 9.013, 15.107], [-1.7, 7.614, 15.226], [-3.221, 8.592, 15.578], [-0.802, 10.014, 15.585], [0.374, 5.056, 15.616], [2.826, 6.476, 15.638], [4.638, 3.331, 15.746], [2.188, 1.92, 15.719], [-1.312, 5.333, 16.432], [1.088, 6.676, 16.434], [2.782, 3.835, 16.925], [0.363, 2.41, 16.894], [1.304, 8.59, 16.869], [-1.123, 7.19, 16.896], [-2.745, 7.977, 17.461], [-0.331, 9.39, 17.432], [0.961, 4.136, 17.156], [3.43, 5.576, 17.19], [0.355, 10.993, 18.167], [-2.073, 9.588, 18.16], [-1.109, 4.587, 18.141], [1.315, 5.996, 18.141], [-0.385, 6.273, 18.927], [1.902, 7.742, 18.549], [3.344, 3.01, 18.511], [0.919, 1.587, 18.518], [-1.976, 6.992, 19.601], [0.456, 8.393, 19.587], [1.133, 3.185, 19.53], [3.563, 4.585, 19.569], [2.108, 5.183, 20.595], [-0.383, 3.873, 20.31], [0.611, 10.039, 20.425], [-1.824, 8.639, 20.45]]}, "structure_relaxed_in_r2scan": {"lattice_angstrom": [[4.858, 2.805, 0.0], [-4.858, 8.415, 0.0], [2.339, -2.511, 36.316]], "species": ["Pd", "Pd", "Pd", "Pd", "H", "H", "H", "H", "Pd", "Pd", "Pd", "Pd", "Pd", "Pd", "H", "H", "Pd", "Pd", "H", "H", "H", "H", "H", "H", "Zn", "Zn", "Zn", "Zn", "Zn", "Zn", "O", "O", "O", "O", "O", "O", "Zn", "Zn", "Zn", "Zn", "Zn", "Zn", "O", "O", "O", "O", "O", "O", "Zn", "Zn", "Zn", "Zn", "Zn", "Zn", "O", "O", "O", "O", "O", "O", "Zn", "Zn", "Zn", "Zn", "Zn", "Zn", "O", "O", "O", "O", "O", "O", "Zn", "Zn", "Zn", "Zn", "Zn", "Zn", "O", "O", "O", "O", "O", "O", "Zn", "Zn", "Zn", "Zn", "Zn", "Zn", "O", "O", "O", "O", "O", "O", "Zn", "Zn", "Zn", "Zn", "Zn", "Zn", "O", "O", "O", "O", "O", "O", "Zn", "Zn", "Zn", "Zn", "Zn", "Zn", "O", "O", "O", "O", "O", "O", "Zn", "Zn", "Zn", "Zn", "Zn", "Zn", "O", "O", "O", "O", "O", "O", "H", "H", "H", "H", "H", "Pd", "Pd", "H", "H", "Pd", "H", "Pd", "H", "H", "Pd", "Pd", "Pd", "Pd", "H", "H", "H", "Pd", "Pd", "Pd", "Pd", "H", "H", "H", "H", "Pd", "Pd", "Pd", "Pd", "H", "H", "H", "H", "Pd", "Pd", "Pd", "Pd", "H", "H", "H", "H", "Pd", "Pd", "Pd", "Pd", "H", "H", "H", "H"], "cartesian_positions_angstrom": [[1.19, 4.384, -15.545], [0.373, 9.516, -15.583], [-2.058, 8.101, -15.579], [-1.245, 2.992, -15.56], [-1.607, 9.875, -15.355], [1.868, 6.254, -15.343], [-0.57, 4.854, -15.347], [-4.047, 8.464, -15.291], [4.299, 3.443, -14.055], [1.894, 2.004, -14.072], [-0.53, 6.251, -14.059], [-2.946, 4.815, -14.004], [-0.627, 8.992, -12.998], [1.98, 4.873, -12.866], [-1.261, 7.33, -12.868], [-1.079, 1.831, -12.837], [-3.07, 7.583, -12.898], [-0.431, 3.494, -12.932], [1.394, 3.125, -12.751], [-2.383, 9.266, -12.846], [1.21, 8.647, -12.737], [-2.198, 3.77, -12.809], [-0.015, 10.754, -12.743], [0.169, 5.268, -12.743], [-3.238, 5.672, -10.825], [1.622, 2.88, -10.818], [-4.802, 8.378, -10.822], [0.064, 5.579, -10.82], [-1.627, 8.412, -10.709], [-1.595, 2.817, -10.688], [1.619, 6.613, -10.145], [3.3, 3.702, -10.146], [-1.564, 6.505, -10.155], [1.61, 1.006, -10.154], [0.008, 9.35, -10.055], [0.024, 3.756, -10.028], [1.618, 6.567, -8.155], [-1.603, 6.534, -8.162], [3.257, 3.729, -8.155], [1.616, 0.958, -8.161], [0.011, 9.356, -8.091], [0.014, 3.75, -8.067], [3.229, 5.605, -7.528], [-1.63, 8.41, -7.535], [0.014, 5.632, -7.498], [0.017, 0.015, -7.503], [1.644, 2.809, -7.497], [-3.218, 5.618, -7.503], [-3.229, 5.615, -5.525], [-1.62, 8.416, -5.548], [-1.62, 2.806, -5.541], [0.006, 5.621, -5.52], [0.008, 0.008, -5.525], [1.631, 2.807, -5.52], [0.0, 9.351, -4.916], [1.629, 0.937, -4.907], [1.629, 6.55, -4.906], [-1.614, 6.554, -4.907], [3.247, 3.747, -4.906], [0.002, 3.743, -4.916], [0.0, 9.35, -2.929], [1.619, 0.935, -2.929], [1.619, 6.545, -2.929], [-1.619, 6.545, -2.929], [3.239, 3.74, -2.929], [0.0, 3.74, -2.929], [-3.239, 5.61, -2.296], [-1.619, 8.415, -2.296], [-1.619, 2.805, -2.296], [0.0, 5.61, -2.296], [0.0, 0.0, -2.296], [1.619, 2.805, -2.296], [-3.239, 5.61, -0.316], [-1.619, 8.415, -0.316], [-1.619, 2.805, -0.316], [0.0, 5.61, -0.316], [0.0, 0.0, -0.316], [1.619, 2.805, -0.316], [0.0, 9.35, 0.316], [1.619, 0.935, 0.316], [1.619, 6.545, 0.316], [-1.619, 6.545, 0.316], [3.239, 3.74, 0.316], [0.0, 3.74, 0.316], [0.0, 9.35, 2.296], [1.619, 0.935, 2.296], [1.619, 6.545, 2.296], [-1.619, 6.545, 2.296], [3.239, 3.74, 2.296], [0.0, 3.74, 2.296], [-3.239, 5.61, 2.929], [-1.619, 8.415, 2.929], [-1.619, 2.805, 2.929], [0.0, 5.61, 2.929], [0.0, 0.0, 2.929], [1.619, 2.805, 2.929], [-3.24, 5.606, 4.906], [-1.617, 8.408, 4.915], [-1.621, 2.804, 4.915], [-0.003, 5.606, 4.915], [-0.001, -0.005, 4.914], [1.615, 2.802, 4.908], [0.003, 9.344, 5.532], [1.621, 0.933, 5.522], [1.616, 6.545, 5.529], [-1.625, 6.538, 5.532], [3.235, 3.735, 5.52], [-0.0, 3.736, 5.534], [3.219, 3.727, 7.504], [-1.642, 6.521, 7.519], [1.608, 6.551, 7.512], [-3.235, 9.354, 7.504], [0.002, 3.729, 7.522], [0.014, 9.334, 7.516], [-1.618, 8.398, 8.106], [4.852, 2.804, 8.097], [3.225, 5.597, 8.104], [-0.01, 5.609, 8.119], [1.617, 2.794, 8.156], [-3.244, 5.597, 8.194], [-1.593, 8.492, 10.079], [-4.772, 8.387, 10.068], [-1.629, 2.892, 10.083], [0.077, 5.555, 10.103], [1.514, 2.75, 10.17], [1.526, 8.34, 10.215], [-0.014, 9.385, 10.712], [3.235, 3.732, 10.632], [-1.621, 6.542, 10.66], [-3.211, 9.318, 10.7], [-0.033, 3.742, 10.685], [1.618, 6.496, 10.768], [3.273, 3.748, 11.603], [-1.583, 6.56, 11.633], [-3.4, 7.126, 12.955], [1.302, 4.088, 12.916], [-1.154, 8.414, 13.007], [-2.94, 8.85, 12.939], [-0.376, 10.021, 12.936], [0.113, 0.56, 12.989], [-1.157, 2.672, 12.988], [1.881, 5.866, 13.016], [2.718, 2.077, 13.027], [-0.467, 4.335, 13.102], [-2.21, 4.739, 13.065], [0.041, 6.051, 13.08], [-2.672, 6.058, 14.152], [-0.275, 7.432, 14.193], [1.938, 3.091, 14.209], [-0.491, 1.628, 14.222], [1.976, 5.32, 14.627], [0.6, 8.879, 15.064], [-1.797, 7.494, 15.18], [-3.219, 8.566, 15.567], [-0.819, 9.999, 15.565], [0.43, 5.132, 15.638], [2.898, 6.536, 15.628], [4.695, 3.235, 15.611], [2.237, 1.856, 15.581], [-1.292, 5.294, 16.42], [1.141, 6.667, 16.421], [2.884, 3.912, 16.856], [0.48, 2.491, 16.798], [1.25, 8.565, 16.861], [-1.176, 7.167, 16.918], [-2.589, 7.902, 17.896], [-0.192, 9.321, 17.762], [1.097, 4.139, 17.248], [3.565, 5.569, 17.181], [0.444, 11.083, 18.119], [-1.984, 9.678, 18.126], [-1.136, 4.565, 18.158], [1.287, 5.987, 18.171], [-0.523, 6.28, 18.581], [1.881, 7.718, 18.493], [3.445, 3.034, 18.442], [1.006, 1.616, 18.408], [-1.894, 7.095, 19.607], [0.533, 8.504, 19.574], [0.992, 3.098, 19.516], [3.405, 4.514, 19.568], [2.056, 5.255, 20.561], [-0.4, 3.877, 20.421], [0.535, 9.966, 20.733], [-1.883, 8.563, 20.78]]}}], "notes_on_the_results": {"notes": ["at electron barriers under 0.37 eV the Fermi level is inside r²SCAN's own conduction band, whose electrons may hold the barrier up", "the search could add or remove atoms at the chemical potentials given, as if from a reservoir, and the interface energy includes what that gained; had the two crystals been their only source, with pure elements left over, the same cells would give 0.61 J/m², or less if those elements reacted in turn"]}, "run_times": ["structure search with the learned potential PET-MAD, 7 runs (97 to 235 atoms): 360 to 1,143 s each on 16 vCPUs (AMD EPYC, Intel Xeon).", "r²SCAN relaxation in our DFT code, 4 runs (97 to 235 atoms): 92 to 480 s each on 16 vCPUs (AMD EPYC, Intel Xeon).", "r²SCAN single point in our DFT code (225 atoms): 1,793 s on 16 vCPUs (Intel Xeon).", "r²SCAN single point in our DFT code, 3 runs (97 to 235 atoms): 156 to 413 s each on 16 vCPUs (AMD EPYC, Intel Xeon)."]}